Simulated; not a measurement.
{"series": "Capture at the (+1/0) level of Si_Al in α-Al₂O₃, alone and with a neighbouring defect", "what_changes": "the neighbour", "about": "These values are gathered from the members' own records, and the series may have further members that aren't given here. A pair of members is compared in the methods that have both. The methods disagree on it if two put it in opposite orders, each by more than any stated margin, and it's otherwise too close to tell if one is within that margin. Signs are counted likewise. A percentage is null where the mean size is within the margin. Agreement between methods doesn't show that they're right.", "quantities": [{"quantity": "the level above the valence band, in eV", "methods_and_checks": ["DFT, in supercells of 120 to 224 sites, with the screened hybrid HSE06, r²SCAN with 1/ε∞ of exact exchange (DD-r²SCAN), the middle-range hybrid HISS and plain r²SCAN. Each has its own band edges and its own curves, along the line between the two charges' minima. A small v is a vacancy. HSE06's levels passed their lab check, missing 55 measured ones, mostly in Si, Ge and GaN, by 0.13 eV on average (10% of the gap), while HISS's and r²SCAN's failed it. HSE06's differences within a host missed by 0.14 eV, nearly their own mean size, its only three in oxides were about 0.4 eV too shallow, and no gate oxide or silicon nitride was checked."], "members": [{"member": "Si_Al", "note": "0 is never the stable charge.", "DD-r²SCAN": 8.7, "HISS": 8.39, "r²SCAN": 6.76}, {"member": "Si_Al–v_Al", "note": "Its own record has further notes.", "DD-r²SCAN": 2.28}, {"member": "Si_Al–v_O", "note": "0 is never the stable charge.", "DD-r²SCAN": 7.59, "HISS": 7.25, "r²SCAN": 5.66}, {"member": "C_Al–Si_Al", "note": "Its own record has further notes. In C_Al–Si_Al(+1), C has left its site. In C_Al–Si_Al(0), C has left its site.", "DD-r²SCAN": 5.97, "HISS": 5.5, "r²SCAN": 3.95}, {"member": "C_O–Si_Al", "DD-r²SCAN": 4.23, "HISS": 3.77, "r²SCAN": 2.34}, {"member": "N_O–Si_Al", "DD-r²SCAN": 3.44, "HISS": 2.93, "r²SCAN": 1.52}, {"member": "Mg_Al–Si_Al", "note": "Its own record has further notes. It's outside the gap in r²SCAN.", "DD-r²SCAN": 1.46, "HISS": 0.92, "r²SCAN": -0.09}, {"member": "Ca_Al–Si_Al", "DD-r²SCAN": 1.66, "HISS": 1.12}, {"member": "Ga_Al–Si_Al", "note": "0 is never the stable charge. Its own record has further notes.", "DD-r²SCAN": 8.52, "HISS": 8.09, "r²SCAN": 6.4}, {"member": "Ge_Al–Si_Al", "note": "+1 is never the stable charge. Its own record has further notes.", "DD-r²SCAN": 6.07, "HISS": 5.54, "r²SCAN": 4.12}, {"member": "Si_Al–Y_Al", "note": "0 is never the stable charge.", "DD-r²SCAN": 8.26, "HISS": 7.93, "r²SCAN": 6.46}, {"member": "Hf_Al–Si_Al", "note": "+1 is never the stable charge.", "DD-r²SCAN": 5.99, "HISS": 5.52, "r²SCAN": 4.13}]}, {"quantity": "the mean of the two charges' relaxation energies, in eV", "methods_and_checks": ["DFT, in supercells of 120 to 224 sites, with the screened hybrid HSE06, r²SCAN with 1/ε∞ of exact exchange (DD-r²SCAN), the middle-range hybrid HISS and plain r²SCAN. Each has its own band edges and its own curves, along the line between the two charges' minima. A small v is a vacancy. These missed their lab check: 20 in HSE06, mostly in GaN, were too large by 0.17 eV on average (53% of their mean), as an offset and not a factor, though changes within a host were good to 28%."], "members": [{"member": "Si_Al", "note": "0 is never the stable charge. HSE06's, DD-r²SCAN's, HISS's and r²SCAN's rest on an extended curve.", "DD-r²SCAN": 3.07, "HISS": 3.08, "r²SCAN": 2.45}, {"member": "Si_Al–v_Al", "note": "Its own record has further notes.", "DD-r²SCAN": 1.55, "HISS": 1.54, "r²SCAN": 0.68}, {"member": "Si_Al–v_O", "note": "0 is never the stable charge.", "DD-r²SCAN": 1.68, "HISS": 1.7, "r²SCAN": 1.51}, {"member": "C_Al–Si_Al", "note": "Its own record has further notes. In C_Al–Si_Al(+1), C has left its site. In C_Al–Si_Al(0), C has left its site.", "DD-r²SCAN": 2.88, "HISS": 2.87, "r²SCAN": 2.65}, {"member": "C_O–Si_Al", "DD-r²SCAN": 1.58, "HISS": 1.59, "r²SCAN": 1.42}, {"member": "N_O–Si_Al", "DD-r²SCAN": 1.68, "HISS": 1.69, "r²SCAN": 1.47}, {"member": "Mg_Al–Si_Al", "note": "Its own record has further notes. HSE06's, DD-r²SCAN's, HISS's and r²SCAN's rest on an extended curve.", "DD-r²SCAN": 1.65, "HISS": 1.64, "r²SCAN": 0.47}, {"member": "Ca_Al–Si_Al", "note": "HSE06's and r²SCAN's rest on an extended curve.", "DD-r²SCAN": 1.71, "HISS": 1.71, "r²SCAN": 1.01}, {"member": "Ga_Al–Si_Al", "note": "0 is never the stable charge. Its own record has further notes. HSE06's, DD-r²SCAN's, HISS's and r²SCAN's rest on an extended curve.", "DD-r²SCAN": 2.02, "HISS": 2.07, "r²SCAN": 1.78}, {"member": "Ge_Al–Si_Al", "note": "+1 is never the stable charge. Its own record has further notes.", "DD-r²SCAN": 1.87, "HISS": 1.88, "r²SCAN": 1.63}, {"member": "Si_Al–Y_Al", "note": "0 is never the stable charge. HSE06's, DD-r²SCAN's, HISS's and r²SCAN's rest on an extended curve.", "DD-r²SCAN": 3.61, "HISS": 3.62}, {"member": "Hf_Al–Si_Al", "note": "+1 is never the stable charge.", "DD-r²SCAN": 1.87, "HISS": 1.88, "r²SCAN": 1.71}]}, {"quantity": "the classical barrier to capturing an electron, in eV, where the level is in the gap and the curves give one under 2.5", "methods_and_checks": ["DFT, in supercells of 120 to 224 sites, with the screened hybrid HSE06, r²SCAN with 1/ε∞ of exact exchange (DD-r²SCAN), the middle-range hybrid HISS and plain r²SCAN. Each has its own band edges and its own curves, along the line between the two charges' minima. A small v is a vacancy. These missed their lab check: half of 16 in HSE06 were 0.12 to 2.3 eV where the measured activation energy is under 0.09, so a high one doesn't show that the real capture is slow."], "members": [{"member": "Si_Al", "note": "0 is never the stable charge. HSE06's, DD-r²SCAN's, HISS's and r²SCAN's rest on an extended curve."}, {"member": "Si_Al–v_Al", "note": "Its own record has further notes. HSE06's is not found, as the level stops moving. In HSE06 the carrier moves to other atoms on the way to the conduction band, and the curves follow it."}, {"member": "Si_Al–v_O", "note": "0 is never the stable charge. HSE06's rests on an extended curve.", "HISS": 0.04, "r²SCAN": 0.0}, {"member": "C_Al–Si_Al", "note": "Its own record has further notes. In C_Al–Si_Al(+1), C has left its site. In C_Al–Si_Al(0), C has left its site.", "r²SCAN": 0.06}, {"member": "C_O–Si_Al", "note": "HSE06's rests on an extended curve."}, {"member": "N_O–Si_Al", "note": "HSE06's is over 2.5."}, {"member": "Mg_Al–Si_Al", "note": "Its own record has further notes. HSE06's is over 2.5."}, {"member": "Ca_Al–Si_Al", "note": "HSE06's is over 2.5."}, {"member": "Ga_Al–Si_Al", "note": "0 is never the stable charge. Its own record has further notes. HSE06's, DD-r²SCAN's, HISS's and r²SCAN's rest on an extended curve.", "DD-r²SCAN": 0.01, "HISS": 0.06}, {"member": "Ge_Al–Si_Al", "note": "+1 is never the stable charge. Its own record has further notes. HSE06's and r²SCAN's rest on an extended curve."}, {"member": "Si_Al–Y_Al", "note": "0 is never the stable charge. HSE06's, DD-r²SCAN's, HISS's and r²SCAN's rest on an extended curve."}, {"member": "Hf_Al–Si_Al", "note": "+1 is never the stable charge. r²SCAN's rests on an extended curve.", "DD-r²SCAN": 0.68}]}, {"quantity": "the classical barrier to capturing a hole, in eV, where the level is in the gap and the curves give one under 2.5", "methods_and_checks": ["DFT, in supercells of 120 to 224 sites, with the screened hybrid HSE06, r²SCAN with 1/ε∞ of exact exchange (DD-r²SCAN), the middle-range hybrid HISS and plain r²SCAN. Each has its own band edges and its own curves, along the line between the two charges' minima. A small v is a vacancy. These missed their lab check: half of 16 in HSE06 were 0.12 to 2.3 eV where the measured activation energy is under 0.09, so a high one doesn't show that the real capture is slow."], "members": [{"member": "Si_Al", "note": "0 is never the stable charge. HSE06's is over 2.5."}, {"member": "Si_Al–v_Al", "note": "Its own record has further notes. DD-r²SCAN's and HISS's rest on an extended curve.", "DD-r²SCAN": 0.08, "HISS": 0.0, "r²SCAN": 0.03}, {"member": "Si_Al–v_O", "note": "0 is never the stable charge. HSE06's is over 2.5."}, {"member": "C_Al–Si_Al", "note": "Its own record has further notes. In C_Al–Si_Al(+1), C has left its site. In C_Al–Si_Al(0), C has left its site."}, {"member": "C_O–Si_Al"}, {"member": "N_O–Si_Al", "note": "r²SCAN's rests on an extended curve.", "r²SCAN": 0.0}, {"member": "Mg_Al–Si_Al", "note": "Its own record has further notes. HSE06's, DD-r²SCAN's and HISS's rest on an extended curve.", "DD-r²SCAN": 0.0, "HISS": 0.07}, {"member": "Ca_Al–Si_Al", "note": "HSE06's, DD-r²SCAN's, HISS's and r²SCAN's rest on an extended curve.", "DD-r²SCAN": 0.01, "HISS": 0.04}, {"member": "Ga_Al–Si_Al", "note": "0 is never the stable charge. Its own record has further notes. HSE06's is over 2.5."}, {"member": "Ge_Al–Si_Al", "note": "+1 is never the stable charge. Its own record has further notes."}, {"member": "Si_Al–Y_Al", "note": "0 is never the stable charge. HSE06's is over 2.5."}, {"member": "Hf_Al–Si_Al", "note": "+1 is never the stable charge.", "r²SCAN": 1.33}]}]}